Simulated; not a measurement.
{"formula": "RbAuH", "space_group": "Cmmm", "property": "spin–orbit splittings at the band edges", "method": {"name": "r²SCAN with spin–orbit coupling", "program": "dft", "known_error": "In our tests on 11 semiconductors with no atom heavier than tellurium, r²SCAN's split-off energies were typically 5% under the measured ones (in Carrier and Wei, arXiv:cond-mat/0403409), while its gaps are usually too narrow, and its spin splittings have had only one test against measurement (Sakano et al., arXiv:1205.3005)."}, "notes": ["The bands, and so the gap, were made self-consistent with spin–orbit coupling, with no atom moved.", "The crystal has an inversion, which with time reversal keeps every level twofold, so no band's spins are split.", "Coordinates of k are in the reciprocal axes of the conventional cell."], "caution": "The crystal's structure or ground state is in some doubt; see the notes after the results.", "structure": {"cell": {"a": 8.377, "b": 8.582, "c": 3.934}, "sites": [["Rb", "4i", 0, 0.2074, 0], ["Au", "4h", 0.3434, 0, 0.5], ["H", "4h", 0.1429, 0, 0.5]], "relaxed_in": "r²SCAN+rVV10", "starting_structure": "a calculated one from the Alexandria database"}, "values": {"r²SCAN_gap_without_the_coupling_eV": 0.49, "r²SCAN_gap_with_the_coupling_eV": 0.57, "valence_top_at": "near k = (0.54, 0, 0.5)", "conduction_bottom_at": "zone-boundary point k = (0, 1, 0)", "valence_spin_splitting_meV": 0, "valence_spin_splitting_coefficient_α_eV_Å": 0, "conduction_spin_splitting_meV": 0, "conduction_spin_splitting_coefficient_α_eV_Å": 0}, "ground_state": {"method": "r²SCAN+rVV10", "program": "dft", "energy_above_hull_meV_per_atom": 42, "magnetic_order": "none"}, "notes_on_the_results": {"notes": ["Without the coupling, neither edge is a threefold level that lies clear of the other bands, so no split-off energy is given.", "The remaining notes are on the crystal's structure and ground state.", "The crystal's relaxation began in space group P2/m with 6 atoms in the primitive cell, and ended within 0.03 Å of the higher symmetry of space group Cmmm.", "In r²SCAN+rVV10, a gap as narrow as this crystal's is often half the real one, or less."]}, "run_times": {"this_property": ["r²SCAN single point, 2 runs (6 atoms): 6 s (72 k-points) and 10 s (280 k-points) on 4 vCPUs.", "r²SCAN single point with band energies (6 atoms, 160 k-points, bands at 263 k-points): 6 s on 16 vCPUs (AMD EPYC).", "r²SCAN single point with band energies, 2 runs (6 atoms, 160 k-points): 10 s (bands at 49 k-points) and 23 s (bands at 90 k-points) on 4 vCPUs (Intel Xeon).", "r²SCAN+SOC single point with band energies (6 atoms, 120 k-points, with a search for the band edges over many further k-points): 8 s on 16 vCPUs (AMD EPYC).", "Together these used 7.0 vCPU-minutes."]}}